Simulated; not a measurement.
{"reaction": "[In(C₆H₄O₂)₂(H₂O)₂]⁻ + C₆H₄O₂²⁻ ⇌ [In(C₆H₄O₂)₃]³⁻ + 2 H₂O", "what": "Binding of C₆H₄O₂²⁻, to give In(III) with 3 × catecholate, at a net charge of −3", "ligand": {"name": "catecholate", "as_a_neutral_molecule": "C₆H₆O₂", "SMILES_without_its_movable_protons,_and_with_its_donors_numbered": "[O-:1]c1ccccc1[O-:2]"}, "about": "An equilibrium in water at 25 °C and infinite dilution, of the sort that decides what wet etches, cleans and polishes dissolve and keep in solution. A complex here has one central atom, and is given in its lowest form found, with whatever number of bound waters that has. Ions and ligands are crossed to fill series, so many of these species would really precipitate, polymerise or react further, or form too slowly to be seen, and none of that is considered.", "series": ["Binding of C₆H₄O₂²⁻, to give M(III) with 3 × catecholate, at a net charge of −3", "Binding of L, with a charge of −2, to give In(III) with 3 × L, at a net charge of −3", "Binding of C₆H₄O₂²⁻, to give In(III) with n × catecholate, at a net charge of +3 − 2n"], "method": {"solvent": "There are two models of the water, both inside a continuum. The fuller one gives each solute 12 explicit outer waters, beyond any that are bound to its centre. The other has no outer waters. The continuum has no hydrogen bonds, and hydrates small or highly charged ions too weakly, so without outer waters a reaction that neutralises charge is often too favourable by many powers of ten.", "structures": "The learned potential OrbMol-v2, with a cheap continuum and corrections from DFT, searched the number of bound waters, the donors, the protons' places, the shape and the conformation. The lowest forms were then relaxed in B3LYP-D4 by PySCF, in C-PCM water with SMD's radii, with def2-SVP on H to F, def2-TZVP on heavier atoms (less the main groups' f functions), and diffuse functions on N, chalcogens and halogens. They were ranked by their free energy in ωB97M-V, the main method, less 8 kJ/mol for each bound water, which is our estimate of its gain from outer waters. The lowest was given outer waters, as were any close second and any likely form with one or two more bound waters, which may last only among outer ones. The lowest of those was then taken, by that method and the potential's vibrations, or by DFT's own where those were in doubt. It's used in every method. The model with no outer waters uses the form from which that cluster was begun, which needn't be its own lowest. Except under its clusters, a species is described below as it is with no outer waters.", "outer_waters": "The learned potential searched about 250 arrangements of the outer waters on that form, and B3LYP-D4 relaxed the whole of the likeliest cluster in which the solute keeps its protons and ligands. Its vibrations are from one-sided differences of DFT's forces, less the potential's estimate of their anharmonic error. A solute X has the chemical potential of X(H₂O)₁₂, less that of (H₂O)₁₂ at a twelfth of the liquid's concentration. One minimum so stands for the liquid's many arrangements. Bound waters may come off as it relaxes, which leaves more than 12 outer ones, and those further ones are subtracted at water's own chemical potential. The solute's conformation isn't searched again among the waters, so it may keep an inner hydrogen bond that they would really open. A free ligand, or an ion with only water's ligands, usually has the mean of two or three independent searches. Any CCSD(T) value with outer waters is ωB97M-V's, plus what CCSD(T) changes in the reaction without them, in which each proton is for this counted as H₃O⁺ less H₂O. There is none if a species has another form among the waters.", "free_energies": "All methods share the terms for nuclear motion: a rigid rotor with B3LYP-D4's unscaled harmonic vibrations, from differences of its forces, with Grimme's free-rotor entropy for modes under about 100 cm⁻¹. Small imaginary wavenumbers, which waters' nearly free turns often give, count as real. The terms include the spin's multiplicity and the symmetry number, which for a complex and its clusters is that of its donors on the nearest ideal polyhedron, halved if it's chiral and its ligand isn't. A linear complex has the whole molecule's, if that is larger. Other forms, conformers and orbital degeneracy aren't counted. Solutes are at 1 mol/L, and water is the pure liquid.", "energies": "Final energies are single points by PySCF, in the def2-TZVPD basis with density fitting, in SMD's continuum of water at 25 °C, with SMD18's radii for Br and I and at least 2 Å for each metal. Elements past Kr have def2's scalar-relativistic core potentials, and there is no other relativity, no spin–orbit coupling and no counterpoise correction. The second continuum is C-PCM, with 1.2 times the van der Waals radii (1.32 Å for H, and at least 2.4 Å for metals) and no surface tensions. The values in a vacuum are on the same structures. There most ions with two or more negative charges don't bind their last electrons, which only the basis holds in.", "water": "With outer waters, a water molecule's chemical potential is the step from (H₂O)₁₂ to (H₂O)₁₃, by the means of about 16 searches of each. Without them, it's that of one molecule in the continuum, at 55.34 mol/L.", "properties": "Charges, spins and Wiberg's bond orders are of ωB97M-V's orbitals in SMD, in intrinsic atomic orbitals that are built on the free atoms' Hartree–Fock orbitals. The frontier levels are that calculation's too, where the lowest empty one is often a diffuse state, and the dipole is about the centre of mass.", "tests": "Of 464 species that were searched again with twice the starts, 13 came out over 14 kJ/mol lower with outer waters, which is 2.5 powers of ten in a constant, and 13 as much higher. The largest fall was 25 kJ/mol. Of 925 searches of outer waters on ions that had several, 1 ended over 25 kJ/mol above their middle one, or the lower of two. Such a stray is left out, but wouldn't be noticed in a complex with a ligand, which nearly always has only one. In 189 reactions with no outer waters, ωB97M-V/def2-QZVPPD was 2.9 kJ/mol from the main method on average (4.2% of their free energies' mean size). In 189 reactions with no outer waters, ωB97M-V by Psi4 was 0.9 kJ/mol from the main method on average (1.3% of their free energies' mean size).", "runs": "The runs below include those on rival forms, whose warnings needn't apply to the forms that are used."}, "results": [{"model": "with 12 outer waters", "equation": "[In(C₆H₄O₂)₂(H₂O)₂]⁻ + C₆H₄O₂²⁻ ⇌ [In(C₆H₄O₂)₃]³⁻ + 2 H₂O", "known_error": "Against 553 binding constants that were measured, or follow from measured constants, ωB97M-V's values with 12 outer waters were 2.5 powers of ten off on average (50% of their mean size), with a mean error of +1.8. The other methods' average misses were: PBE0-D3(BJ) 3.3, r²SCAN-D4 2.9, CCSD(T) 2.5 (on 131). Between like-charged cases that differ only in the ion or the ligand, the 2741 changes were off by 67% of their measured mean size, and 92% of the 1754 of a power of ten or more had the right sign. Within one oxidation state, the 2708 changes were off by 67% of their measured mean size, and 92% of the 1736 of a power of ten or more had the right sign. The check of ωB97M-V, whose marks were 2 powers of ten, 50% and 85%, was missed. For the 172 with a ligand that we class, like this one, as binding by two donors, the mean error was +2.3, with a standard deviation of 1.8. For the 3 with this case's charges, the mean error was +1.6. For the 17 with this ion, the mean error was +0.4, with a standard deviation of 2.4. For the 9 with this ligand, the mean error was +2.7, with a standard deviation of 2.2.", "scatter": "Independent searches of one solute's outer waters scatter by about 6 kJ/mol, which here is a standard deviation of about 1.5 in the value.", "log₁₀ K of binding": {"ωB97M-V": 12.0, "PBE0-D3(BJ)": 10.3, "r²SCAN-D4": 9.4}, "agreement": "The 3 methods agree in sign, and span 2.6, or 22% of ωB97M-V's value. They share the structures and the model of the water, whose errors aren't in that spread."}, {"model": "with no outer waters", "equation": "[In(C₆H₄O₂)₂(H₂O)₂]⁻ + C₆H₄O₂²⁻ ⇌ [In(C₆H₄O₂)₃]³⁻ + 2 H₂O", "known_error": "Against 553 binding constants that were measured, or follow from measured constants, ωB97M-V's values with no outer waters were 9.3 powers of ten off on average (185% of their mean size), with a mean error of +9.3. The other methods' average misses were: PBE0-D3(BJ) 10.0, r²SCAN-D4 10.1, LC-ωPBE-D3(BJ) 10.4, CCSD(T) 9.1 (on 188). Between like-charged cases that differ only in the ion or the ligand, the 2741 changes were off by 121% of their measured mean size, and 93% of the 1754 of a power of ten or more had the right sign. Within one oxidation state, the 2708 changes were off by 120% of their measured mean size, and 93% of the 1736 of a power of ten or more had the right sign. The check of ωB97M-V, whose marks were 2 powers of ten, 50% and 85%, was missed. For the 172 with a ligand that we class, like this one, as binding by two donors, the mean error was +9.8, with a standard deviation of 4.6. For the 3 with this case's charges, the mean error was +9.1. For the 17 with this ion, the mean error was +11.2, with a standard deviation of 5.1. For the 9 with this ligand, the mean error was +15.7, with a standard deviation of 6.3.", "log₁₀ K of binding": {"ωB97M-V": 20.2, "PBE0-D3(BJ)": 19.3, "r²SCAN-D4": 19.7, "LC-ωPBE-D3(BJ)": 20.4}, "agreement": "The 4 methods agree in sign, and span 1.1, or 5% of ωB97M-V's value. They share the structures and the model of the water, whose errors aren't in that spread.", "in_another_continuum": {"ωB97M-V in C-PCM": 26.5}}], "free_energy's_parts_kJ_per_mol": {"ωB97M-V energy in a vacuum": 122.5, "ωB97M-V SMD solvation": -234.1, "B3LYP-D4 nuclear motion, with spin and symmetry": -3.9, "total with no outer waters": -115.5, "ωB97M-V change to the model with outer waters": 47.1, "total with 12 outer waters": -68.4}, "species": [{"species": "[In(C₆H₄O₂)₂(H₂O)₂]⁻", "spin": "singlet", "coordination_number": 6, "shape": "octahedral", "opposite_each_other": ["H₂O and H₂O", "phenolic O of C₆H₄O₂ and phenolic O of C₆H₄O₂", "phenolic O of C₆H₄O₂ and phenolic O of C₆H₄O₂"], "bonds_to_the_centre": [{"donor": "phenolic O of C₆H₄O₂", "B3LYP-D4_lengths_Å": [2.131, 2.132, 2.134, 2.134], "ωB97M-V_bond_orders": [0.43, 0.43, 0.43, 0.43]}, {"donor": "H₂O", "B3LYP-D4_lengths_Å": [2.368, 2.368], "ωB97M-V_bond_orders": [0.22, 0.22]}], "ωB97M-V_charges_e": {"In": 1.53, "C₆H₄O₂, on average": -1.4, "H₂O, on average": 0.14}, "most_positive_proton": {"on": "O", "ωB97M-V_charge_e": 0.43, "B3LYP-D4_bond_length_Å": 0.972}, "ωB97M-V_levels_eV": {"highest filled": -7.238, "lowest empty": 0.453}, "ωB97M-V_dipole_D": 3.55, "ωB97M-V_SMD_solvation_energy_kJ_per_mol": -292.9, "B3LYP-D4_zero_point_energy_kJ_per_mol": 579.1, "symmetry_number": 4, "searched": {"relaxations by the learned potential": 528, "constitutions ranked by DFT": 58, "forms that DFT began to relax": 13}, "other_forms": [{"form": "[In(C₆H₄O₂)(C₆H₅O₂)(OH)(H₂O)₂]⁻", "spin": "singlet", "shape": "octahedral", "donors": {"phenolic O of C₆H₅O₂": 1, "phenolic O of C₆H₄O₂": 2, "H₂O": 2, "OH": 1}, "the_ligands'_movable_protons_are_on": {"phenolic O": 1}, "free_energy_above_it_with_no_outer_waters_kJ_per_mol": {"ωB97M-V": 20.5, "PBE0-D3(BJ)": 22.1, "r²SCAN-D4": 22.2, "LC-ωPBE-D3(BJ)": 23.1}}, {"form": "[In(C₆H₄O₂)₂(H₂O)]⁻", "spin": "singlet", "shape": "square pyramidal", "donors": {"phenolic O of C₆H₄O₂": 4, "H₂O": 1}, "free_energy_above_it_with_no_outer_waters_kJ_per_mol": {"ωB97M-V": 8.9, "PBE0-D3(BJ)": 4.0, "r²SCAN-D4": 10.7, "LC-ωPBE-D3(BJ)": 4.6}}], "forms_compared_with_outer_waters": {"about": "Each is from its own search, and as DFT left it. Their free energies are by ωB97M-V and the learned potential's vibrations, and are unsure by about 10 kJ/mol. ", "forms": [{"form": "[In(C₆H₄O₂)₂(H₂O)₂]⁻", "spin": "singlet", "shape": "octahedral", "donors": {"phenolic O of C₆H₄O₂": 4, "H₂O": 2}, "free_energy_kJ_per_mol": 0}, {"form": "[In(C₆H₄O₂)(C₆H₅O₂)(OH)(H₂O)₂]⁻", "spin": "singlet", "shape": "octahedral", "donors": {"phenolic O of C₆H₅O₂": 1, "phenolic O of C₆H₄O₂": 2, "H₂O": 2, "OH": 1}, "the_ligands'_movable_protons_are_on": {"phenolic O": 1}, "free_energy_kJ_per_mol": 25}]}, "its_clusters_with_outer_waters": [{"hydrogen_bonds_given_to_the_outer_waters": 4, "hydrogen_bonds_taken_from_them": 8, "ωB97M-V_charge_on_them_e": -0.23, "B3LYP-D4_bonds_to_the_centre_Å": {"phenolic O of C₆H₄O₂": [2.139, 2.153, 2.154, 2.165], "H₂O": [2.294, 2.31]}, "ωB97M-V_chemical_potential_less_that_with_no_outer_waters_kJ_per_mol": -53.5}]}, {"species": "C₆H₄O₂²⁻", "spin": "singlet", "ωB97M-V_most_negative_donor's_charge_e": -0.92, "ωB97M-V_levels_eV": {"highest filled": -6.271, "lowest empty": 1.374}, "ωB97M-V_dipole_D": 12.17, "ωB97M-V_SMD_solvation_energy_kJ_per_mol": -926.7, "B3LYP-D4_zero_point_energy_kJ_per_mol": 218.0, "symmetry_number": 2, "searched": {"relaxations by the learned potential": 132, "constitutions ranked by DFT": 1, "forms that DFT began to relax": 3}, "its_clusters_with_outer_waters": [{"hydrogen_bonds_given_to_the_outer_waters": 0, "hydrogen_bonds_taken_from_them": 6, "ωB97M-V_charge_on_them_e": -0.68, "ωB97M-V_chemical_potential_less_that_with_no_outer_waters_kJ_per_mol": -67.7}, {"hydrogen_bonds_given_to_the_outer_waters": 0, "hydrogen_bonds_taken_from_them": 6, "ωB97M-V_charge_on_them_e": -0.68, "ωB97M-V_chemical_potential_less_that_with_no_outer_waters_kJ_per_mol": -67.4}, {"hydrogen_bonds_given_to_the_outer_waters": 0, "hydrogen_bonds_taken_from_them": 6, "ωB97M-V_charge_on_them_e": -0.65, "ωB97M-V_chemical_potential_less_that_with_no_outer_waters_kJ_per_mol": -65.4}]}, {"species": "[In(C₆H₄O₂)₃]³⁻", "spin": "singlet", "coordination_number": 6, "shape": "distorted octahedral", "bonds_to_the_centre": [{"donor": "phenolic O of C₆H₄O₂", "B3LYP-D4_lengths_Å": [2.188, 2.188, 2.188, 2.188, 2.188, 2.188], "ωB97M-V_bond_orders": [0.37, 0.37, 0.37, 0.37, 0.37, 0.37]}], "ωB97M-V_charges_e": {"In": 1.44, "C₆H₄O₂, on average": -1.48}, "ωB97M-V_levels_eV": {"highest filled": -6.955, "lowest empty": 0.75}, "ωB97M-V_dipole_D": 0.04, "ωB97M-V_SMD_solvation_energy_kJ_per_mol": -1392.1, "B3LYP-D4_zero_point_energy_kJ_per_mol": 675.8, "symmetry_number": 3.0, "searched": {"relaxations by the learned potential": 308, "constitutions ranked by DFT": 30, "forms that DFT began to relax": 7}, "other_forms": [{"form": "[In(C₆H₄O₂)₂(C₆H₅O₂)(OH)]³⁻", "spin": "singlet", "shape": "octahedral", "donors": {"phenolic O of C₆H₅O₂": 1, "phenolic O of C₆H₄O₂": 4, "OH": 1}, "the_ligands'_movable_protons_are_on": {"phenolic O": 1}, "free_energy_above_it_with_no_outer_waters_kJ_per_mol": {"ωB97M-V": 25.5, "PBE0-D3(BJ)": 28.5, "r²SCAN-D4": 27.0, "LC-ωPBE-D3(BJ)": 29.1}}], "B3LYP-D4_harmonic_wavenumbers_cm⁻¹": "14 18 28 50 52 59 94 123 124 177 195 196 196 197 203 237 237 247 308 311 312 474 475 476 494 495 500 520 520 529 584 586 587 608 608 609 614 614 618 750 750 750 757 758 758 792 792 795 860 860 861 871 871 875 929 929 930 969 970 971 1045 1046 1046 1105 1106 1106 1140 1141 1141 1227 1227 1233 1276 1276 1287 1289 1289 1292 1349 1349 1349 1468 1468 1468 1510 1511 1514 1605 1605 1606 1615 1616 1617 3152 3152 3152 3157 3157 3157 3168 3168 3168 3181 3181 3181", "B3LYP-D4_atoms_Å": "In 0.000 0.000 0.000; O 2.099 -0.496 -0.370; C 2.770 -0.730 0.764; C 4.134 -1.062 0.770; C 4.825 -1.304 1.969; C 4.150 -1.214 3.188; C 2.784 -0.882 3.206; C 2.074 -0.636 2.020; O 0.774 -0.320 2.021; H 4.654 -1.129 -0.191; H 5.888 -1.560 1.941; H 4.675 -1.399 4.129; H 2.245 -0.808 4.156; O -0.307 0.665 -2.062; C -0.211 1.993 -2.184; C -0.359 2.643 -3.420; C -0.256 4.040 -3.531; C -0.001 4.809 -2.394; C 0.150 4.180 -1.146; C 0.050 2.786 -1.011; O 0.192 2.173 0.169; H -0.558 2.031 -4.305; H -0.374 4.517 -4.508; H 0.083 5.897 -2.467; H 0.350 4.773 -0.248; O -2.075 0.019 0.693; C -2.683 -1.157 0.501; C -4.019 -1.377 0.868; C -4.644 -2.618 0.656; C -3.929 -3.662 0.066; C -2.589 -3.465 -0.310; C -1.945 -2.234 -0.106; O -0.669 -2.032 -0.455; H -4.571 -0.552 1.330; H -5.687 -2.758 0.954; H -4.403 -4.632 -0.105; H -2.019 -4.277 -0.772", "its_clusters_with_outer_waters": [{"hydrogen_bonds_given_to_the_outer_waters": 0, "hydrogen_bonds_taken_from_them": 9, "ωB97M-V_charge_on_them_e": -0.72, "B3LYP-D4_bonds_to_the_centre_Å": {"phenolic O of C₆H₄O₂": [2.17, 2.18, 2.184, 2.185, 2.186, 2.196]}, "ωB97M-V_chemical_potential_less_that_with_no_outer_waters_kJ_per_mol": -91.3}], "the_first_cluster's_B3LYP-D4_atoms_Å": "In 0.000 0.000 0.000; O 2.067 -0.572 -0.331; C 2.726 -0.826 0.808; C 4.062 -1.253 0.822; C 4.729 -1.502 2.031; C 4.063 -1.323 3.246; C 2.725 -0.896 3.252; C 2.047 -0.645 2.054; O 0.761 -0.236 2.035; H 4.576 -1.385 -0.135; H 5.770 -1.834 2.016; H 4.576 -1.513 4.193; H 2.190 -0.752 4.195; O -0.434 0.520 -2.076; C -0.375 1.843 -2.296; C -0.721 2.409 -3.533; C -0.659 3.796 -3.735; C -0.254 4.636 -2.695; C 0.089 4.089 -1.449; C 0.033 2.706 -1.232; O 0.348 2.158 -0.041; H -1.035 1.742 -4.340; H -0.930 4.213 -4.709; H -0.203 5.718 -2.844; H 0.404 4.735 -0.625; O -2.092 0.137 0.655; C -2.762 -1.013 0.437; C -4.146 -1.111 0.636; C -4.824 -2.317 0.405; C -4.114 -3.439 -0.030; C -2.731 -3.356 -0.242; C -2.035 -2.157 -0.023; O -0.719 -2.044 -0.244; H -4.686 -0.224 0.978; H -5.903 -2.372 0.568; H -4.633 -4.385 -0.210; H -2.168 -4.227 -0.589; O -0.070 3.679 2.147; H 0.099 3.161 1.318; H -0.046 2.986 2.848; O 2.028 0.160 -4.504; H 2.173 -0.567 -3.844; H 2.736 0.045 -5.155; O -3.173 2.312 -0.510; H -2.783 1.488 -0.110; H -2.528 2.577 -1.185; O -2.797 1.307 3.004; H -2.922 2.234 2.706; H -2.546 0.838 2.167; O 2.408 -1.816 -2.662; H 2.358 -1.358 -1.779; H 1.606 -2.393 -2.669; O 0.133 -3.356 -2.417; H -0.594 -3.185 -3.058; H -0.174 -2.904 -1.585; O -2.813 3.876 1.776; H -1.832 3.888 1.902; H -2.944 3.408 0.919; O -2.035 -2.767 -4.086; H -2.730 -3.426 -3.939; H -2.358 -1.948 -3.626; O -0.164 1.497 3.889; H 0.243 0.854 3.252; H -1.129 1.410 3.702; O -2.784 -0.479 -2.814; H -3.222 -0.726 -1.984; H -1.901 -0.104 -2.527; O -0.922 -2.033 3.207; H -1.596 -2.216 2.535; H -0.315 -1.382 2.770; O 2.937 2.647 0.647; H 2.854 3.231 1.415; H 2.001 2.449 0.393"}], "run_times": ["a search by a learned potential (OrbMol-v2, with a cheap continuum), with single points and forces by B3LYP-D4 in C-PCM water in PySCF, 3 runs (37 to 49 atoms): 1,623 to 3,105 s each on 16 vCPUs (AMD EPYC).", "relaxation of the likeliest forms by B3LYP-D4 in C-PCM water, in PySCF, 4 runs (31 to 40 atoms): 340 to 1,697 s each on 16 vCPUs (AMD EPYC, Intel Xeon).", "a search by a learned potential (OrbMol-v2, with a cheap continuum), with single points by B3LYP-D4 in C-PCM water in PySCF, 2 runs (3 to 12 atoms): 18 to 85 s each on 8 vCPUs (AMD EPYC).", "relaxation of the likeliest forms by B3LYP-D4 in C-PCM water, in PySCF, 2 runs (3 to 12 atoms): 17 to 85 s each on 4 vCPUs (AMD EPYC).", "vibrations by B3LYP-D4 in C-PCM water, in PySCF, 2 runs (3 to 12 atoms): 5 to 221 s each on 4 vCPUs (AMD EPYC).", "def2-TZVPD single points in PySCF, in four functionals in SMD water, and in ωB97M-V also in C-PCM and a vacuum, 2 runs (3 to 12 atoms): 11 to 171 s each on 4 vCPUs (AMD EPYC).", "def2-TZVPD single points in PySCF, in four functionals in SMD water, and in ωB97M-V also in C-PCM and a vacuum, 4 runs (28 to 31 atoms): 1,018 to 1,746 s each on 8 vCPUs (AMD EPYC, Intel Xeon).", "def2-TZVPD single points in PySCF, in four functionals in SMD water, and in ωB97M-V also in C-PCM and a vacuum, 6 runs (34 to 40 atoms): 1,135 to 2,310 s each on 16 vCPUs (AMD EPYC).", "vibrations by B3LYP-D4 in C-PCM water, in PySCF, 6 runs (31 to 40 atoms): 940 to 1,521 s each on 32 vCPUs (AMD EPYC, Intel Xeon).", "vibrations by B3LYP-D4 in C-PCM water, in PySCF (28 atoms): 1,398 s on 16 vCPUs (Intel Xeon).", "a search for forms with more bound waters by a learned potential (OrbMol-v2, with a cheap continuum), with single points by B3LYP-D4 in C-PCM water in PySCF, 2 runs (37 to 40 atoms): 110 to 112 s each on 16 vCPUs (Intel Xeon).", "a search of outer waters by a learned potential (OrbMol-v2, with a cheap continuum), 6 runs (48 to 73 atoms): 1,015 to 2,271 s each on 32 vCPUs (AMD EPYC).", "relaxation with outer waters by B3LYP-D4 in C-PCM water, in PySCF, 3 runs (67 to 73 atoms): 970 to 1,937 s each on 32 vCPUs (AMD EPYC, Intel Xeon).", "def2-TZVPD single points in PySCF, in three functionals in SMD water, 3 runs (67 to 73 atoms): 943 to 1,495 s each on 60 vCPUs (AMD EPYC, Intel Xeon).", "vibrations with outer waters by B3LYP-D4 in C-PCM water, in PySCF, 17 runs (48 to 73 atoms): 985 to 5,017 s each on 32 vCPUs (AMD EPYC, Intel Xeon).", "relaxation with outer waters by B3LYP-D4 in C-PCM water, in PySCF, 3 runs (48 atoms): 545 to 1,096 s each on 16 vCPUs (AMD EPYC).", "def2-TZVPD single points in PySCF, in three functionals in SMD water, 3 runs (48 atoms): 778 to 1,150 s each on 16 vCPUs (AMD EPYC, Intel Xeon)."]}